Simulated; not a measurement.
{"material": "NbSn₂ on AlN(0001)", "family": "contacts to nitride semiconductors", "design": {"semiconductor": "AlN", "face": "(0001)", "contact": "NbSn2"}, "name": "NbSn₂ on AlN(0001)", "semiconductor": "AlN", "semiconductor_face": "(0001)", "contact": "NbSn2", "contact_structure": "relaxed from COD 1528219", "contact_space_group": "Fddd", "spin": "none, so any magnetic order is left out", "terminating_element": null, "segregated_element": null, "method": "Periodic cells of alternating semiconductor and contact, each with two interfaces and its own orientation of the contact, which takes the strain. The learned potential PET-MAD chose each cell's endings and arrangement. Our DFT code then relaxed all but the semiconductor's middle in r²SCAN (PAW, 480 eV). A barrier joins r²SCAN's Fermi level to the bulk's HSE06 band edges through the electrostatic potential in that middle, with spin–orbit coupling in the valence edge. It is the named face's, and the interface energy is the mean of that face's and the opposite one's. The interface energy is against the bulk semiconductor and the strained contact, whose strain energy is the learned potential's, at the chemical potentials given, which are in the middle of any range that is left free, and against the pure element for any added atoms. That with no reservoir has each cell at the potentials that favour it least, of those that the two crystals allow. A relaxation has settled once its forces are under 0.12 eV/Å and the next step promises under 0.03 eV, or once they are under 0.35 eV/Å and two steps have gained under 0.03 eV.", "check_against_measurements": {"summary": "This method failed its comparison with measurements on such contacts. Against published electron barriers of 13 contacts on GaN and AlN, it was 1.16 eV off (root mean square), though studies of n-type and p-type layers differ by more than that among themselves. Within one study, the difference between two contacts was 1.00 eV off, which is worse than the 0.42 eV of predicting none. AlGaN₂, BN, most compounds and interface energies are unchecked. That comparison came before the search was made to favour stoichiometric faces, and a rerun of most of its cases was still worse than predicting none. The calculated gaps of GaN and AlN are 3.15 and 5.61 eV, against a measured 3.43 (Liu et al., MRS Proceedings) and 6.02 (Physical Review B 82, 075208, 2010). So these values are this method's, and aren't known to be a real contact's.", "properties": {}}, "notes": ["with one cell, the barrier is that of the arrangement found, and another search could give a different one", "on this polar face the barrier is rough, as the potential's slope in the semiconductor's middle is followed in a straight line to the face", "every interface is clean and at 0 K; the search lets the outer 3 to 4 Å of each crystal mix, which for a reactive metal can take up most or all of the contact, as that may be only 11 Å thick", "the search is short and can miss the lowest arrangement, and the barriers have no image lowering or band bending", "the k-mesh is shifted to leave out the zone's centre, so states at a band's very edge aren't sampled; a negative barrier means that the Fermi level lies in the band, and its size is rough", "VASP supplied the band edges' small steps from the k-mesh to the true extrema, and the spin–orbit shift", "in choosing the cells, any more or less N than a stoichiometric face has was priced at whichever end of the semiconductor's range of chemical potentials favours it least", "the search could add or remove outer atoms, so the element that meets the contact needn't be the one that usually ends this face"], "electron_barrier_eV": 2.05, "hole_barrier_eV": 3.56, "hse06_band_gap_eV": 5.61, "interface_energy_J_per_m2": 2.05, "interface_energy_with_no_reservoir_J_per_m2": 2.1, "values_are": "means over the cells", "cells_without_a_result": 0, "barrier_standard_error_eV": 0.27, "barrier_standard_error_is": "from the 0.27 eV by which such a contact's cells usually scatter", "chemical_potentials_against_the_elements_eV": {"Al": -1.63, "N": -1.63, "Nb": -0.3, "Sn": -0.15}, "cells": [{"contact_face": "(001)", "contact_strains_percent": [-5.6, -5.7], "area_angstrom2": 25.1, "formula": "Al27N27Nb6Sn11", "electron_barrier_eV": 2.05, "hole_barrier_eV": 3.56, "interface_energy_J_per_m2": 2.05, "rough_electron_barrier_at_the_opposite_face_eV": 1.71, "k_mesh": [6, 6, 1], "largest_force_eV_per_angstrom": 0.196, "relaxation_settled": true, "thickest_mixed_layer_angstrom": 0.0, "contact_atoms": 17, "contact_atoms_over_3.6_angstrom_from_the_semiconductors": 12, "structure_from_the_learned_potential": {"lattice_angstrom": [[0.0, 5.38, 0.0], [-4.659, -2.69, 0.0], [-1.94, -0.329, 37.564]], "species": ["Sn", "Nb", "Nb", "N", "N", "N", "Al", "Al", "Al", "N", "N", "N", "Al", "Al", "Al", "N", "N", "N", "Al", "Al", "Al", "N", "N", "N", "Al", "Al", "Al", "N", "N", "N", "Al", "Al", "Al", "N", "N", "N", "Al", "Al", "Al", "N", "N", "N", "Al", "Al", "Al", "N", "N", "N", "Al", "Al", "Al", "N", "N", "N", "Al", "Al", "Al", "Sn", "Sn", "Sn", "Nb", "Nb", "Sn", "Sn", "Sn", "Sn", "Nb", "Nb", "Sn", "Sn", "Sn"], "cartesian_positions_angstrom": [[-2.433, 3.504, -13.056], [-1.713, 0.91, -12.012], [-4.524, 1.016, -11.908], [-0.069, -0.045, -10.35], [-3.123, 0.088, -10.294], [-1.484, 2.643, -10.29], [-4.616, -0.94, -9.674], [-1.611, -0.921, -9.664], [-3.097, 1.865, -9.628], [-4.644, -0.912, -7.8], [-1.564, 4.478, -7.797], [-3.109, 1.81, -7.775], [-3.108, 0.001, -7.167], [-1.543, 2.687, -7.168], [-0.009, -0.002, -7.158], [-3.106, 0.0, -5.288], [-0.004, -0.002, -5.282], [-1.55, 2.688, -5.288], [0.0, 1.793, -4.668], [-1.555, 4.481, -4.669], [-3.106, 1.793, -4.671], [0.0, 1.793, -2.781], [-1.553, 4.483, -2.781], [-3.106, 1.793, -2.781], [-3.106, 0.0, -2.193], [0.0, 0.0, -2.193], [-1.553, 2.69, -2.193], [-3.106, 0.0, -0.294], [0.0, 0.0, -0.294], [-1.553, 2.69, -0.294], [0.0, 1.793, 0.294], [-1.553, 4.483, 0.294], [-3.106, 1.793, 0.294], [0.0, 1.793, 2.193], [-1.553, 4.483, 2.193], [-3.106, 1.793, 2.193], [-3.106, 0.0, 2.781], [0.0, 0.0, 2.781], [-1.553, 2.69, 2.781], [-3.098, -0.004, 4.705], [-0.008, -0.005, 4.706], [-1.553, 2.699, 4.706], [0.0, 1.794, 5.232], [-1.553, 4.484, 5.273], [-3.106, 1.793, 5.232], [-3.104, 1.793, 7.144], [-4.657, -0.896, 7.144], [-1.553, -0.895, 7.29], [-1.551, 2.634, 7.708], [-4.609, -2.661, 7.708], [-3.155, 0.03, 7.713], [-1.549, 2.659, 9.643], [-4.63, -2.675, 9.642], [-3.134, 0.019, 9.652], [-1.553, -0.895, 9.745], [-0.003, 1.788, 10.31], [-3.103, 1.802, 10.309], [-4.643, -0.841, 12.998], [-3.14, 1.766, 12.997], [-1.566, -0.885, 14.791], [-1.566, 1.803, 15.455], [-3.896, -2.232, 15.487], [-3.895, 0.459, 16.518], [-0.777, 0.468, 18.004], [-2.351, 3.144, 18.006], [-3.895, 0.464, 19.508], [-1.568, -0.883, 20.476], [-1.562, 1.805, 20.514], [-3.899, -2.233, 21.429], [-2.375, 0.44, 23.01], [-0.783, 3.148, 22.995]]}, "structure_relaxed_in_r2scan": {"lattice_angstrom": [[0.0, 5.38, 0.0], [-4.659, -2.69, 0.0], [-0.219, -0.244, 37.498]], "species": ["Sn", "Nb", "Nb", "N", "N", "N", "Al", "Al", "Al", "N", "N", "N", "Al", "Al", "Al", "N", "N", "N", "Al", "Al", "Al", "N", "N", "N", "Al", "Al", "Al", "N", "N", "N", "Al", "Al", "Al", "N", "N", "N", "Al", "Al", "Al", "N", "N", "N", "Al", "Al", "Al", "N", "N", "N", "Al", "Al", "Al", "N", "N", "N", "Al", "Al", "Al", "Sn", "Sn", "Sn", "Nb", "Nb", "Sn", "Sn", "Sn", "Sn", "Nb", "Nb", "Sn", "Sn", "Sn"], "cartesian_positions_angstrom": [[-3.53, 3.46, -13.074], [-1.633, 0.97, -11.92], [-4.573, 0.881, -11.942], [-0.067, -0.04, -10.246], [-3.101, 0.088, -10.264], [-1.48, 2.647, -10.286], [-4.604, -0.93, -9.668], [-1.6, -0.93, -9.682], [-3.11, 1.863, -9.652], [-4.645, -0.901, -7.771], [-1.564, 4.473, -7.776], [-3.097, 1.806, -7.762], [-3.101, 0.003, -7.176], [-1.543, 2.689, -7.172], [-0.003, -0.004, -7.181], [-3.101, 0.002, -5.276], [-0.0, -0.0, -5.28], [-1.546, 2.689, -5.274], [0.005, 1.793, -4.68], [-1.549, 4.482, -4.679], [-3.103, 1.794, -4.682], [0.0, 1.793, -2.781], [-1.553, 4.483, -2.781], [-3.106, 1.793, -2.781], [-3.106, 0.0, -2.193], [0.0, 0.0, -2.193], [-1.553, 2.69, -2.193], [-3.106, 0.0, -0.294], [0.0, 0.0, -0.294], [-1.553, 2.69, -0.294], [0.0, 1.793, 0.294], [-1.553, 4.483, 0.294], [-3.106, 1.793, 0.294], [0.0, 1.793, 2.193], [-1.553, 4.483, 2.193], [-3.106, 1.793, 2.193], [-3.106, 0.0, 2.781], [0.0, 0.0, 2.781], [-1.553, 2.69, 2.781], [-3.104, -0.002, 4.68], [0.003, 0.003, 4.681], [-1.555, 2.687, 4.682], [0.001, 1.795, 5.274], [-1.551, 4.482, 5.266], [-3.106, 1.79, 5.274], [-3.102, 1.791, 7.177], [-4.655, -0.9, 7.177], [-1.558, -0.895, 7.162], [-1.549, 2.698, 7.757], [-4.666, -2.699, 7.757], [-3.101, -0.003, 7.77], [-1.551, 2.709, 9.658], [-4.675, -2.702, 9.658], [-3.096, -0.007, 9.683], [-1.554, -0.897, 10.309], [-0.01, 1.784, 10.251], [-3.104, 1.806, 10.251], [-4.703, -0.83, 12.903], [-3.178, 1.79, 12.902], [-1.609, -0.87, 14.072], [-1.616, 1.82, 15.304], [-3.944, -2.208, 15.367], [-3.951, 0.485, 16.276], [-0.833, 0.477, 17.836], [-2.396, 3.179, 17.834], [-3.948, 0.485, 19.345], [-1.606, -0.857, 20.323], [-1.622, 1.833, 20.359], [-3.929, -2.187, 21.432], [-2.357, 0.475, 22.833], [-0.838, 3.14, 22.817]]}}], "run_times": ["structure search with the learned potential PET-MAD (71 atoms): 509 s on 16 vCPUs (AMD EPYC).", "r²SCAN relaxation in our DFT code (71 atoms): 263 s on 16 vCPUs (Intel Xeon).", "r²SCAN single point in our DFT code (71 atoms): 121 s on 16 vCPUs (AMD EPYC)."]}